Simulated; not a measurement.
{"formula": "Ca3Pd2P4", "space_group": "C2/m", "property": "surface energy and work function", "of": {"face": "(3 1 0)", "termination": "PdP2, with 3 Ca at 0.44 Å beneath it as cut"}, "method": {"name": "r²SCAN on a slab", "program": "dft"}, "notes": ["The cut breaks 18.5 Ca–P (3.07 to 3.13 Å), 3.1 Pd–P (2.37 Å) and 1.5 P–P (2.35 Å) bonds per nm², for the two new faces together.", "The slab is bare and stoichiometric. A learned potential (PET-OMat) chose its cut and starting positions, from which r²SCAN relaxed it."], "caution": "Some of these results are doubtful; see the notes after them.", "structure": {"cell": {"a": 10.723, "b": 4.12, "c": 7.989, "beta": 99.3}, "sites": [["Ca", "2a", 0, 0, 0], ["Ca", "4i", 0.3352, 0, 0.3314], ["Pd", "4i", 0.389, 0, 0.7209], ["P", "4i", 0.054, 0, 0.3919], ["P", "4i", 0.277, 0, 0.9449]], "relaxed_in": "r²SCAN", "starting_structure": "a calculated one from the Alexandria database", "slab": {"atoms": 36, "thickness_A": 10.7, "surface_cell": {"a": 7.99, "b": 8.18, "gamma": 83.9}}}, "values": {"surface_energy_J_per_m2": null, "work_function_eV": null}, "ground_state": {"method": "r²SCAN", "program": "dft", "energy_above_hull_meV_per_atom": 10, "magnetic_order": "none"}, "notes_on_the_results": {"notes": ["More than 3.5 Å below the face, neighbouring atoms move 0.6 Å against each other as the slab relaxes, so it may no longer be a piece of this crystal. So its figures are unreliable, and none is given as a value."], "on_the_method": {"known_error": "None applies, since it gives no value."}}, "run_times": {"this_property": ["The learned potential PET-OMat, first guess at the structure, which DFT may not use (9 atoms): 10 s on 4 vCPUs (AMD EPYC).", "The learned potential PET-OMat, screening and relaxations of candidate slabs, 3 runs (at most 112 atoms): from 38 s (1 face) to 4.8 min (15 faces) on 16 vCPUs (AMD EPYC), summing to 6.3 min.", "r²SCAN relaxation in a fixed cell, 3 runs (cell with vacuum): from 19 s (18 atoms, 81 k-points, 5 steps) to 46 s (45 atoms, 20 k-points, 8 steps) on 16 vCPUs (AMD EPYC), summing to 1.9 min.", "r²SCAN single point, 6 runs: from 18 s (9 atoms, 1,225 k-points) to 64 s (36 atoms, 49 k-points, cell with vacuum) on 16 vCPUs, summing to 3.9 min.", "Together these used 3.2 vCPU-hours.", "These runs were for 3 cuts of its faces together."]}}